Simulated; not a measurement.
{"formula": "Ca2PuO5", "space_group": "C2/c", "property": "refractive index and optical absorption", "method": {"name": "r²SCAN by independent particles, moved to HSE06's gap, without excitons, local fields, phonons or spin–orbit coupling", "program": "dft", "known_error": "We have no test on magnets, and in our tests on 54 other crystals with direct gaps over 1.2 eV, it missed the refractive index measured below the gap by 3% on average."}, "notes": ["Spin–orbit coupling, which is left out, splits a partly filled f shell, and may change the gap and this spectrum markedly.", "The onsets share the error of HSE06's gap. We have no test on such magnets, and in our tests on four magnetic dioxides of actinides HSE06 missed the measured gap by 0.3 eV on average.", "The remaining notes are on the crystal's structure and ground state.", "A partly filled 5f shell has several states in r²SCAN, and a calculation can end in one that is up to 0.1 eV per atom above the lowest, with another gap and another ranking of the magnetic orders.", "r²SCAN puts the filled 5f levels of plutonium too high and the empty ones too low, so the real gap may be much wider than r²SCAN's, as it was by 1.5 to 2 eV in our tests of three dioxides.", "With spin–orbit coupling a gap in r²SCAN is usually too narrow, so it needn't be nearer the real one than the gap without.", "r²SCAN can choose the wrong magnetic order, or give one to a crystal that really has none."], "caution": "Some of these results are doubtful; see the notes after them.", "values": {"refractive_index_at_long_wavelengths": 1.97, "electronic_permittivity": 3.89, "refractive_index_at_589_nm": 2.03, "refractive_index_at_589_nm_by_polarisation": {"along c": 1.94, "perpendicular to the bc plane": 2.06, "along b": 2.07}, "birefringence_at_long_wavelengths": 0.13, "birefringence_at_589_nm": 0.131, "abbe_number": 23, "onset_of_direct_absorption_at_1_per_μm_eV": 3.01, "onset_above_band_gap_eV": 0.04, "onset_of_direct_absorption_at_10_per_μm_eV": 4.18, "direct_absorption_at_589_nm_per_μm": 0, "efficiency_of_an_ideal_solar_cell_0.5_μm_thick_by_direct_absorption_percent": 1.9}, "structure": {"cell": {"a": 11.896, "b": 5.602, "c": 7.928, "beta": 114.94}, "sites": [["Ca", "8f", 0.1368, 0.4985, 0.257], ["Pu", "4a", 0, 0, 0], ["O", "4e", 0, 0.1886, 0.25], ["O", "8f", 0.0705, 0.3084, 0.9597], ["O", "8f", 0.1664, 0.1406, 0.6441]], "relaxed_in": "r²SCAN", "starting_structure": "a calculated one from the Alexandria database"}, "ground_state": {"method": "r²SCAN", "program": "dft", "energy_above_hull_meV_per_atom": 21, "magnetic_order": "antiferromagnetic"}, "notes_on_the_results": {"notes": ["Every transition is moved up by 1.84 eV, which makes the least direct gap 2.97 eV, as in HSE06. That is also its band gap.", "The transition across r²SCAN's least direct gap is forbidden or nearly so: its Kane energy 2|p|²/m is under 0.01 eV. No transition at that point up to 3.0 eV higher has a mean Kane energy of 1 eV.", "Some polarisation reaches 1 per μm at 3.01 eV, and each has done so by 3.38 eV. But they don't all reach it at once until 4.10 eV.", "Up to 10 eV, the mean ε₂, smoothed by 0.1 eV, has peaks of 4.8 at 7.7 eV, 4.3 at 8.4 eV and 3.1 at 9.6 eV.", "Sunlight (AM1.5G) offers 2.0 mA/cm² above the band gap of 2.97 eV, of which a film 500 nm thick on a mirror, with no reflection at its front, absorbs 0.8. With only the radiative loss of a perfect absorber with that gap, a film's efficiency would be 1.9%. That is as uncertain as the absorption near the edge.", "The shift exceeds the gap that it corrects, so the strength of the absorption near the edge is uncertain. Where that absorption is strong, the index is uncertain too, even at long wavelengths. In a magnet one shift for all transitions is crude, and those within an ion's own shell, which colour many such crystals, are missing. With Pu, spin–orbit coupling could lower the edge by anything from almost nothing to about 1.2 eV, and no value from this spectrum is corrected for that. If p, d or f levels of Pu form a band edge, spin–orbit coupling mixes them, which can brighten a weak or forbidden transition, though not one that parity forbids, and can shrink the spread between polarisations. r²SCAN misplaces the f levels of Pu, so the transitions from or to them are unreliable.", "The remaining notes are on the crystal's structure and ground state.", "The crystal lies 21 meV per atom above another structure of this formula, one built by analogy in space group P2_1/c.", "The ground state's moments on plutonium are the spins alone, without the orbital moments that spin–orbit coupling brings. The real moments on plutonium, and their order, may be quite different, or they may vanish.", "The ground state's band edges weren't searched for again with spin–orbit coupling, so its gap with that may be too wide."]}, "run_times": {"this_property": ["HSE06 single point with band energies, 2 runs (32 atoms, 18 k-points, bands at 7 k-points, spin-polarised): 23 to 32 min each on 16 vCPUs (Intel Xeon).", "PBEsol+U single point, 2 runs (32 atoms, 9 k-points, spin-polarised): 31 to 76 s each on 4 vCPUs (Intel Xeon).", "PBEsol+U search for the lowest filling of the orbitals (32 atoms, 9 k-points, spin-polarised, light settings): 5.6 min on 4 vCPUs (Intel Xeon).", "r²SCAN single point with independent-particle optics, 2 runs (32 atoms, 96 k-points, spin-polarised): 2.7 min (1 k-point for the optics, 130 empty bands) and 47 min (188 empty bands, k·p interpolation between the k-points) on 16 vCPUs (Intel Xeon).", "Together these used 28 vCPU-hours."]}}